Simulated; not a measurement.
{"material": "amorphous Hf₃₈Ba₃₇Zr₂₅ oxide", "nominal_atomic_percent": {"Ba": 14.07, "Hf": 14.45, "O": 61.98, "Zr": 9.51}, "how_its_cells_were_made": "The learned potential PET-MAD-S 1.6 cooled 6 melts of about 100 atoms (starting temperature 4400 to 4500 K) at 98 to 99 K/ps, with its pressure corrected to DFT's, to 45% of their starting temperature, and then to 300 K in a few ps. VASP, in r²SCAN+rVV10 without spin, then relaxed each glass's atoms and volume at 0 K. Springs kept the hot anions from pairing. So fast a quench leaves more disorder than a real glass has, and the composition may really crystallise or unmix.", "cell": "Number 3 of 6. One cell's values scatter about the glass's.", "atoms_in_the_cell": {"Ba": 14, "Hf": 14, "O": 60, "Zr": 9}, "structure": {"method": "A learned potential's quench, last relaxed in r²SCAN+rVV10 by our DFT code.", "cubic_cell_side_angstrom": 11.534, "positions_angstrom": {"Ba": [[0.5, 7.11, 1.11], [1.03, 5.1, 4.67], [9.9, 0.62, 4.77], [11.41, 8.44, 4.92], [6.29, 5.41, 4.61], [9.56, 10.05, 8.24], [6.27, 0.91, 6.97], [2.14, 1.65, 3.89], [3.79, 2.15, 10.14], [6.02, 1.13, 2.35], [9.53, 3.96, 3.31], [9.97, 10.79, 0.89], [6.44, 4.99, 8.86], [2.93, 10.89, 1.05]], "Hf": [[9.54, 6.57, 7.67], [4.06, 7.37, 6.94], [3.79, 6.29, 10.71], [0.87, 0.06, 9.8], [6.87, 11.01, 10.54], [3.67, 4.03, 1.79], [9.25, 3.47, 6.81], [6.43, 5.21, 1.11], [3.43, 4.18, 7.38], [7.88, 7.89, 10.89], [3.49, 6.99, 3.08], [4.37, 9.39, 9.46], [0.84, 5.62, 8.49], [7.29, 9.06, 5.66]], "O": [[3.54, 5.02, 3.63], [8.57, 9.73, 10.6], [8.1, 3.06, 8.47], [5.4, 6.74, 2.21], [10.46, 0.32, 10.0], [5.21, 11.27, 9.38], [6.19, 9.05, 10.38], [10.91, 1.6, 2.28], [1.48, 3.74, 8.38], [1.57, 7.3, 3.36], [1.67, 3.48, 2.06], [1.75, 6.78, 10.05], [11.41, 7.61, 8.2], [6.15, 10.24, 4.47], [2.08, 9.84, 5.14], [4.77, 2.86, 7.84], [7.47, 8.53, 1.34], [10.95, 5.2, 6.98], [2.26, 6.15, 7.05], [10.1, 9.1, 2.82], [4.0, 8.97, 2.5], [5.7, 3.83, 2.42], [10.3, 6.37, 3.59], [2.31, 3.17, 5.96], [7.59, 7.71, 4.22], [6.05, 6.75, 11.27], [8.33, 6.91, 9.22], [4.0, 11.26, 6.24], [4.51, 7.32, 8.99], [8.19, 2.59, 5.41], [0.41, 9.62, 10.84], [7.71, 4.45, 11.25], [8.27, 5.26, 6.79], [1.81, 1.04, 8.31], [5.78, 8.6, 6.9], [7.93, 5.56, 2.38], [8.36, 10.7, 6.06], [10.95, 4.65, 1.15], [9.05, 8.08, 6.55], [3.56, 4.85, 9.32], [2.94, 6.07, 1.12], [2.92, 8.97, 7.85], [7.83, 0.29, 8.92], [10.19, 2.91, 11.01], [4.68, 4.53, 0.06], [0.57, 10.25, 8.13], [0.78, 0.6, 5.89], [4.83, 5.52, 6.73], [3.79, 8.45, 11.24], [3.86, 2.07, 1.34], [10.92, 3.0, 5.48], [7.88, 0.98, 11.48], [3.87, 0.03, 3.34], [1.32, 1.3, 11.34], [10.39, 2.09, 7.94], [9.4, 6.94, 0.42], [10.61, 5.42, 9.54], [2.64, 10.45, 9.92], [4.1, 7.74, 4.92], [5.58, 10.7, 0.74]], "Zr": [[8.85, 7.47, 2.69], [0.68, 2.33, 7.04], [5.46, 8.58, 1.06], [1.26, 8.67, 9.29], [4.16, 10.01, 4.5], [0.21, 2.69, 0.9], [9.01, 1.75, 9.75], [9.64, 4.95, 11.18], [2.16, 10.86, 6.83]]}}, "density": {"method": "The volume that VASP's r²SCAN+rVV10 gave after the learned potential's quench.", "known_error": "It was 4% from the measured density (root mean square) in 45 oxide glasses and dense films.", "g_per_cm3": 6.71}, "thermal_conductivity": {"method": "Calculated by the harmonic theory of Allen and Feldman, in r²SCAN+rVV10 without spin, by our plane-wave PAW DFT code. That relaxed the cell's atoms again at its volume, to 0.003 eV/Å, and found its force constants by perturbation theory, at 500 eV and Γ. They were interpolated to 4×4×4 wavevectors, with the long-ranged forces of the Born charges. A mode's diffusivity sums its couplings to the others by the heat flux, and we gave that sum's delta function a Gaussian's standard deviation of 0.97 meV, which is four spacings of the lower half of the modes. The modes have Bose–Einstein statistics, and the structure is frozen at every temperature. Anharmonicity, the long free paths of sound waves, any electrons' heat and a film's interfaces are left out.", "known_error": "It usually reads low, and it failed its check on films. For about 55 bulk oxide glasses at room temperature, it gave a median 0.8 of the measured value, and 0.65 to 1.1 for eight in ten. About a quarter of those were measured as diffusivities, which we multiplied by our own heat capacities. For 19 oxide and nitride films the median was 0.8 too, but that range was 0.5 to 1.6, and it predicted the changes between one laboratory's films no better than assuming none. In–Zn and In–Ga–Zn oxides read 0.45 to 0.75, and no oxide of Hf or Zr could be checked. Other temperatures are nearly unchecked, and the cold values can be much lower still, as Si₃N₄'s was at 100 K.", "at_300_k_w_per_m_k": 0.622, "along_x_y_and_z_at_300_k_w_per_m_k": [0.636, 0.635, 0.595], "by_temperature_w_per_m_k": {"100 K": 0.341, "150 K": 0.449, "200 K": 0.528, "250 K": 0.584, "300 K": 0.622, "400 K": 0.669, "500 K": 0.694, "600 K": 0.709}}, "dielectric_response": {"method": "Perturbation theory in r²SCAN+rVV10 by our DFT code, on a shifted 2×2×2 mesh, with the ions' part from the harmonic modes at Γ. One soft mode can dominate that part in a cell.", "known_error": "These weren't themselves checked against measurements. In 356 oxide cells both constants were a median 2% above those of a method in VASP, whose static constant erred by about 25% against measured oxides. That one was 1.6 to 1.8 times too high for five of nine films with much La or Zr, and only 0.4 to 0.6 of the four highest measured constants, those of Nb₂O₅, SrTa₂O₆, LaLuO₃ and a bismuth borate.", "electronic_dielectric_constant": 3.9, "static_dielectric_constant": 17.2, "mean_born_charges_e": {"Ba": 2.78, "Hf": 4.66, "O": -2.45, "Zr": 4.77}}, "run_times": ["r²SCAN+rVV10 relaxation, perturbation theory with a field and Allen–Feldman sums in our DFT code (97 atoms): 706 s on 16 vCPUs (AMD EPYC)."]}